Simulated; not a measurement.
{"formula": "YI3", "space_group": "R-3", "property": "dielectric response", "method": {"name": "r²SCAN perturbation theory for the field, and r²SCAN+rVV10 finite displacements for the vibrations, at 0 K", "program": "dft", "known_error": "In our tests against measurements, in r²SCAN, electronic permittivities of main-group and closed-shell compounds were typically 4% too high (65 crystals), and static ones under 20 were 4% off (85, mostly measured at room temperature)."}, "notes": ["The indices and the reflectance, at normal incidence, hold well below the gap and above the vibrations, and the polarisability is by Clausius and Mossotti's relation. A single permittivity is a mean over directions, and the single index and the reflectance follow from the mean electronic permittivity. The principal indices are listed lowest first, and the birefringence is their spread.", "Tensors have x along a and y in the plane of a and b, and a Born tensor is that of the atom at its site's listed position, with a row for each direction of the field.", "The listed frequencies are harmonic, at Γ and transverse, with each degenerate set given once. Stability away from Γ wasn't calculated.", "The values leave out spin–orbit coupling.", "The remaining notes are on the crystal's structure and ground state.", "The gap of a halide in r²SCAN+rVV10 is typically 25 to 35% too narrow, by our tests.", "With spin–orbit coupling a gap in r²SCAN+rVV10 is usually too narrow, so it needn't be nearer the real one than the gap without."], "structure": {"cell": {"a": 7.493, "c": 20.812}, "sites": [["Y", "6c", 0, 0, 0.1663], ["I", "18f", 0.0009, 0.3423, 0.4158]], "relaxed_in": "r²SCAN+rVV10", "starting_structure": "a measured one from the Crystallography Open Database"}, "values": {"static_permittivity": 6.76, "electronic_permittivity": 4.14, "ionic_permittivity": 2.62, "refractive_index": 2.03, "principal_refractive_indices": [1.964, 2.068, 2.068], "birefringence": 0.104, "reflectance_below_the_gap": 0.116, "electronic_polarisability_Å3_per_formula_unit": 20.6, "static_permittivity_tensor": [[7.84, 0, 0], [0, 7.84, 0], [0, 0, 4.59]], "electronic_permittivity_tensor": [[4.28, 0, 0], [0, 4.28, 0], [0, 0, 3.86]], "born_charges_e": [{"site": "Y", "mean": 3.39, "tensor": [[3.85, 0, 0], [0, 3.85, 0], [0, 0, 2.47]]}, {"site": "I", "mean": -1.13, "tensor": [[-1.58, -0.5, 0.17], [-0.5, -0.99, -0.28], [0.19, -0.3, -0.82]]}], "infrared_active_frequencies_cm-1": [46, 59, 99, 117, 148, 192], "permittivity_that_each_adds": [0.01, 0.39, 0.26, 0.0, 1.73, 0.23], "other_optical_frequencies_cm-1": [38, 52, 55, 76, 93, 117, 139, 174], "highest_polar_longitudinal_frequency_cm-1": 209}, "ground_state": {"method": "r²SCAN+rVV10", "program": "dft", "energy_above_hull_meV_per_atom": 0, "magnetic_order": "none"}, "notes_on_the_results": {"notes": ["Of the 2.62 that the ions add to the mean permittivity, 1.73 comes from the vibration at 148 cm⁻¹ (kinetic energy 69% Y and 31% I), 0.39 from that at 59 cm⁻¹ (90% I and 10% Y) and 0.26 from that at 99 cm⁻¹ (98% I). The polar vibrations' mean frequency, weighted by what each adds and taken over inverse squares, is 108 cm⁻¹.", "The lowest optical vibration's kinetic energy is 100% I, and the highest one's 76% Y and 24% I.", "The structure's symmetry forbids piezoelectricity."]}, "run_times": {"this_property": ["r²SCAN+rVV10 finite-difference Γ-point phonons with their ground state (8 atoms, 3×3×3 k-mesh): 38 s on 16 vCPUs (Intel Xeon).", "r²SCAN DFPT permittivity and Born charges with their ground state (8 atoms, 3×3×3 k-mesh, further k-points of its own for the field's response): 13 s on 16 vCPUs (AMD EPYC).", "Together these used 14 vCPU-minutes."]}}